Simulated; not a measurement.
{"material": "amorphous Sc₀.₆Ga₀.₄O₁.₅ on GaN", "family": "amorphous insulators on GaN and silicon carbide", "design": {"channel": "GaN", "host": "Sc", "guest": "Ga", "share": 0.4, "nitrogen": 0}, "what": "one periodic stack of amorphous Sc₀.₆Ga₀.₄O₁.₅ and GaN(0001), with two interfaces", "formula": "Ga139Sc29H18N120O81", "method": "Quenched from the melt with the learned potential PET-MAD, and partly relaxed in r²SCAN with the channel's inner planes held. The barriers use this stack's line-up, HSE06 edges for the channel, and dielectric-dependent PBE0 edges for the vibrating glass. The channel is two mirrored halves, whose backs are capped with hydrogen and face each other across a gap.", "check_against_measurements": {"summary": "Barriers for holes were compared with 18 photoemission values from three groups, mostly of simple oxides on GaN. A change of insulator within one group's values was 0.63 eV off, against 1.03 eV for predicting no change, but among the metal oxides alone it was hardly better than predicting no change. Barriers for electrons failed the same check (1.6 eV off, no better than no change), and oxynitrides, the interface's own dipole and the other properties are unchecked.", "properties": {"barrier for holes": {"bar": "missed, with an error in a change of 0.63 eV, where 0.5 was allowed and predicting no change gives 1.03", "least_change_taken_as_resolved": "0.65 eV"}}, "failed": {"barrier for electrons": "an error in a change of 1.63 eV, against a bar of 0.50 and 1.60 for predicting no change"}}, "known_limit": "Against 12 measured cases on GaN and SiC, ten of this method's conduction edges were within about 0.8 eV, as often high as low. MgO's was about 3 eV too low, and that of an oxide of Al and Ti 1.5 eV too high. So a change in the barrier for electrons between insulators was no better than predicting none.", "caveats": ["By our own rule, a cell is partly crystallised if its cations' strongest Bragg peak is over half a perfect crystal's. Glassy ones have 0.15 to 0.4 of it, and some lie between.", "The hybrid's gaps of these glasses can miss those of real films by about 2 eV either way. Silica's is 9.9 eV against a measured 8.9 (Afanas'ev and Stesmans, 2000), and MgO's barriers on GaN are 2.3 eV for holes and 0.1 for electrons, against a measured 1.2 and 2.8 (Supardan and colleagues, 2019)."], "quench_ps": 13.8, "partly_crystallised": false, "strongest_bragg_peak_of_the_cations": 0.22, "barriers_ev": {"electrons": 0.971, "holes": 1.307}, "r2scan_gap_at_one_k_point_ev": 2.404, "largest_force_left_ev_angstrom": 0.056, "structure_from_learned_potential": {"lattice_angstrom": [[9.567, 5.524, 0.0], [-9.567, 5.524, 0.0], [0.0, 0.0, 46.749]], "sites_fractional": [["Ga", 0.0, 0.5046, 0.6006], ["Ga", 0.1675, 0.8387, 0.6007], ["Ga", 0.0046, 0.0065, 0.6008], ["Ga", 0.1683, 0.3386, 0.6], ["Ga", 0.3333, 0.6705, 0.5994], ["Ga", 0.3349, 0.1681, 0.5993], ["Ga", 0.5014, 0.5011, 0.5997], ["Ga", 0.6689, 0.8412, 0.6011], ["Ga", 0.4976, 0.9996, 0.5989], ["Ga", 0.6737, 0.3398, 0.5993], ["Ga", 0.8352, 0.672, 0.6019], ["Ga", 0.8362, 0.1732, 0.6004], ["N", 0.1667, 0.6707, 0.5868], ["N", 0.3326, 0.0019, 0.5857], ["N", 0.17, 0.1721, 0.5862], ["N", 0.3352, 0.5036, 0.5863], ["N", 0.5011, 0.8347, 0.5857], ["N", 0.5025, 0.3353, 0.5863], ["N", 0.6687, 0.6725, 0.5876], ["N", 0.8365, 0.0053, 0.5874], ["N", 0.6673, 0.1689, 0.5865], ["N", 0.8376, 0.5081, 0.586], ["N", 0.0011, 0.8379, 0.5868], ["N", 0.001, 0.3388, 0.5865], ["Ga", 0.1665, 0.6672, 0.5449], ["Ga", 0.3329, 0.9999, 0.5443], ["Ga", 0.1669, 0.1672, 0.5447], ["Ga", 0.3335, 0.5003, 0.5446], ["Ga", 0.5004, 0.8332, 0.5444], ["Ga", 0.5003, 0.3335, 0.5446], ["Ga", 0.6675, 0.6678, 0.5453], ["Ga", 0.8338, 0.0006, 0.5451], ["Ga", 0.6669, 0.167, 0.5447], ["Ga", 0.8344, 0.5017, 0.5447], ["Ga", 0.0, 0.8337, 0.5451], ["Ga", 0.0001, 0.3342, 0.5448], ["N", 0.0, 0.5, 0.5309], ["N", 0.1667, 0.8333, 0.5309], ["N", 0.0, 0.0, 0.5309], ["N", 0.1667, 0.3333, 0.5309], ["N", 0.3333, 0.6667, 0.5309], ["N", 0.3333, 0.1667, 0.5309], ["N", 0.5, 0.5, 0.5309], ["N", 0.6667, 0.8333, 0.5309], ["N", 0.5, 0.0, 0.5309], ["N", 0.6667, 0.3333, 0.5309], ["N", 0.8333, 0.6667, 0.5309], ["N", 0.8333, 0.1667, 0.5309], ["Ga", 0.0, 0.5, 0.4891], ["Ga", 0.1667, 0.8333, 0.4891], ["Ga", 0.0, 0.0, 0.4891], ["Ga", 0.1667, 0.3333, 0.4891], ["Ga", 0.3333, 0.6667, 0.4891], ["Ga", 0.3333, 0.1667, 0.4891], ["Ga", 0.5, 0.5, 0.4891], ["Ga", 0.6667, 0.8333, 0.4891], ["Ga", 0.5, 0.0, 0.4891], ["Ga", 0.6667, 0.3333, 0.4891], ["Ga", 0.8333, 0.6667, 0.4891], ["Ga", 0.8333, 0.1667, 0.4891], ["N", 0.1667, 0.6667, 0.4754], ["N", 0.3333, 1.0, 0.4754], ["N", 0.1667, 0.1667, 0.4754], ["N", 0.3333, 0.5, 0.4754], ["N", 0.5, 0.8333, 0.4754], ["N", 0.5, 0.3333, 0.4754], ["N", 0.6667, 0.6667, 0.4754], ["N", 0.8333, 1.0, 0.4754], ["N", 0.6667, 0.1667, 0.4754], ["N", 0.8333, 0.5, 0.4754], ["N", 0.0, 0.8333, 0.4754], ["N", 1.0, 0.3333, 0.4754], ["Ga", 0.1667, 0.6667, 0.4335], ["Ga", 0.3333, 1.0, 0.4335], ["Ga", 0.1667, 0.1667, 0.4335], ["Ga", 0.3333, 0.5, 0.4335], ["Ga", 0.5, 0.8333, 0.4335], ["Ga", 0.5, 0.3333, 0.4335], ["Ga", 0.6667, 0.6667, 0.4335], ["Ga", 0.8333, 1.0, 0.4335], ["Ga", 0.6667, 0.1667, 0.4335], ["Ga", 0.8333, 0.5, 0.4335], ["Ga", 0.0, 0.8333, 0.4335], ["Ga", 1.0, 0.3333, 0.4335], ["N", 0.0, 0.5, 0.4198], ["N", 0.1667, 0.8333, 0.4198], ["N", 0.0, 0.0, 0.4198], ["N", 0.1667, 0.3333, 0.4198], ["N", 0.3333, 0.6667, 0.4198], ["N", 0.3333, 0.1667, 0.4198], ["N", 0.5, 0.5, 0.4198], ["N", 0.6667, 0.8333, 0.4198], ["N", 0.5, 0.0, 0.4198], ["N", 0.6667, 0.3333, 0.4198], ["N", 0.8333, 0.6667, 0.4198], ["N", 0.8333, 0.1667, 0.4198], ["Ga", 0.0, 0.5, 0.3779], ["Ga", 0.1667, 0.8333, 0.3779], ["Ga", 0.0, 0.0, 0.3779], ["Ga", 0.1667, 0.3333, 0.3779], ["Ga", 0.3333, 0.6667, 0.3779], ["Ga", 0.3333, 0.1667, 0.3779], ["Ga", 0.5, 0.5, 0.3779], ["Ga", 0.6667, 0.8333, 0.3779], ["Ga", 0.5, 0.0, 0.3779], ["Ga", 0.6667, 0.3333, 0.3779], ["Ga", 0.8333, 0.6667, 0.3779], ["Ga", 0.8333, 0.1667, 0.3779], ["N", 0.1667, 0.6667, 0.3643], ["N", 0.3333, 1.0, 0.3643], ["N", 0.1667, 0.1667, 0.3643], ["N", 0.3333, 0.5, 0.3643], ["N", 0.5, 0.8333, 0.3643], ["N", 0.5, 0.3333, 0.3643], ["N", 0.6667, 0.6667, 0.3643], ["N", 0.8333, 1.0, 0.3643], ["N", 0.6667, 0.1667, 0.3643], ["N", 0.8333, 0.5, 0.3643], ["N", 0.0, 0.8333, 0.3643], ["N", 1.0, 0.3333, 0.3643], ["H", 0.3333, 1.0, 0.3424], ["H", 0.1667, 0.1667, 0.3424], ["H", 0.3333, 0.5, 0.3424], ["H", 0.5, 0.8333, 0.3424], ["H", 0.6667, 0.6667, 0.3424], ["H", 0.6667, 0.1667, 0.3424], ["H", 0.8333, 0.5, 0.3424], ["H", 0.0, 0.8333, 0.3424], ["H", 1.0, 0.3333, 0.3424], ["Ga", 0.0062, 0.4993, 0.9995], ["Ga", 0.168, 0.8276, 0.0008], ["Ga", 0.9996, 0.9962, 0.0014], ["Ga", 0.1718, 0.3315, 0.0009], ["Ga", 0.3434, 0.6714, 0.0015], ["Ga", 0.335, 0.1616, 0.9979], ["Ga", 0.4997, 0.4978, 0.9971], ["Ga", 0.6697, 0.8306, 0.0019], ["Ga", 0.501, 0.0003, 0.0017], ["Ga", 0.6689, 0.3326, 0.9997], ["Ga", 0.8308, 0.6611, 0.999], ["Ga", 0.8317, 0.1639, 0.9994], ["N", 0.1712, 0.6639, 0.014], ["N", 0.332, 0.9975, 0.0141], ["N", 0.1706, 0.1639, 0.0132], ["N", 0.3374, 0.5001, 0.013], ["N", 0.5059, 0.8366, 0.0152], ["N", 0.4984, 0.3312, 0.0122], ["N", 0.6635, 0.6596, 0.0138], ["N", 0.8354, 0.0004, 0.0143], ["N", 0.6686, 0.1681, 0.0142], ["N", 0.8379, 0.4977, 0.0127], ["N", 0.999, 0.8263, 0.0139], ["N", 0.003, 0.3311, 0.0133], ["Ga", 0.167, 0.6663, 0.0557], ["Ga", 0.333, 0.0002, 0.0556], ["Ga", 0.1678, 0.1662, 0.0553], ["Ga", 0.3347, 0.5001, 0.0553], ["Ga", 0.501, 0.8342, 0.0563], ["Ga", 0.4994, 0.3332, 0.0546], ["Ga", 0.6658, 0.6649, 0.0554], ["Ga", 0.8337, 0.0006, 0.0557], ["Ga", 0.6675, 0.1674, 0.0556], ["Ga", 0.8341, 0.4999, 0.055], ["Ga", 0.9995, 0.8318, 0.0554], ["Ga", 0.0002, 0.333, 0.0552], ["N", 0.0, 0.5, 0.0692], ["N", 0.1667, 0.8333, 0.0692], ["N", 0.0, 0.0, 0.0692], ["N", 0.1667, 0.3333, 0.0692], ["N", 0.3333, 0.6667, 0.0692], ["N", 0.3333, 0.1667, 0.0692], ["N", 0.5, 0.5, 0.0692], ["N", 0.6667, 0.8333, 0.0692], ["N", 0.5, 0.0, 0.0692], ["N", 0.6667, 0.3333, 0.0692], ["N", 0.8333, 0.6667, 0.0692], ["N", 0.8333, 0.1667, 0.0692], ["Ga", 0.0, 0.5, 0.1111], ["Ga", 0.1667, 0.8333, 0.1111], ["Ga", 0.0, 0.0, 0.1111], ["Ga", 0.1667, 0.3333, 0.1111], ["Ga", 0.3333, 0.6667, 0.1111], ["Ga", 0.3333, 0.1667, 0.1111], ["Ga", 0.5, 0.5, 0.1111], ["Ga", 0.6667, 0.8333, 0.1111], ["Ga", 0.5, 0.0, 0.1111], ["Ga", 0.6667, 0.3333, 0.1111], ["Ga", 0.8333, 0.6667, 0.1111], ["Ga", 0.8333, 0.1667, 0.1111], ["N", 0.1667, 0.6667, 0.1248], ["N", 0.3333, 1.0, 0.1248], ["N", 0.1667, 0.1667, 0.1248], ["N", 0.3333, 0.5, 0.1248], ["N", 0.5, 0.8333, 0.1248], ["N", 0.5, 0.3333, 0.1248], ["N", 0.6667, 0.6667, 0.1248], ["N", 0.8333, 1.0, 0.1248], ["N", 0.6667, 0.1667, 0.1248], ["N", 0.8333, 0.5, 0.1248], ["N", 0.0, 0.8333, 0.1248], ["N", 1.0, 0.3333, 0.1248], ["Ga", 0.1667, 0.6667, 0.1667], ["Ga", 0.3333, 1.0, 0.1667], ["Ga", 0.1667, 0.1667, 0.1667], ["Ga", 0.3333, 0.5, 0.1667], ["Ga", 0.5, 0.8333, 0.1667], ["Ga", 0.5, 0.3333, 0.1667], ["Ga", 0.6667, 0.6667, 0.1667], ["Ga", 0.8333, 1.0, 0.1667], ["Ga", 0.6667, 0.1667, 0.1667], ["Ga", 0.8333, 0.5, 0.1667], ["Ga", 0.0, 0.8333, 0.1667], ["Ga", 1.0, 0.3333, 0.1667], ["N", 0.0, 0.5, 0.1804], ["N", 0.1667, 0.8333, 0.1804], ["N", 0.0, 0.0, 0.1804], ["N", 0.1667, 0.3333, 0.1804], ["N", 0.3333, 0.6667, 0.1804], ["N", 0.3333, 0.1667, 0.1804], ["N", 0.5, 0.5, 0.1804], ["N", 0.6667, 0.8333, 0.1804], ["N", 0.5, 0.0, 0.1804], ["N", 0.6667, 0.3333, 0.1804], ["N", 0.8333, 0.6667, 0.1804], ["N", 0.8333, 0.1667, 0.1804], ["Ga", 0.0, 0.5, 0.2222], ["Ga", 0.1667, 0.8333, 0.2222], ["Ga", 0.0, 0.0, 0.2222], ["Ga", 0.1667, 0.3333, 0.2222], ["Ga", 0.3333, 0.6667, 0.2222], ["Ga", 0.3333, 0.1667, 0.2222], ["Ga", 0.5, 0.5, 0.2222], ["Ga", 0.6667, 0.8333, 0.2222], ["Ga", 0.5, 0.0, 0.2222], ["Ga", 0.6667, 0.3333, 0.2222], ["Ga", 0.8333, 0.6667, 0.2222], ["Ga", 0.8333, 0.1667, 0.2222], ["N", 0.1667, 0.6667, 0.2359], ["N", 0.3333, 1.0, 0.2359], ["N", 0.1667, 0.1667, 0.2359], ["N", 0.3333, 0.5, 0.2359], ["N", 0.5, 0.8333, 0.2359], ["N", 0.5, 0.3333, 0.2359], ["N", 0.6667, 0.6667, 0.2359], ["N", 0.8333, 1.0, 0.2359], ["N", 0.6667, 0.1667, 0.2359], ["N", 0.8333, 0.5, 0.2359], ["N", 0.0, 0.8333, 0.2359], ["N", 1.0, 0.3333, 0.2359], ["H", 0.3333, 1.0, 0.2577], ["H", 0.1667, 0.1667, 0.2577], ["H", 0.3333, 0.5, 0.2577], ["H", 0.5, 0.8333, 0.2577], ["H", 0.6667, 0.6667, 0.2577], ["H", 0.6667, 0.1667, 0.2577], ["H", 0.8333, 0.5, 0.2577], ["H", 0.0, 0.8333, 0.2577], ["H", 1.0, 0.3333, 0.2577], ["Sc", 0.7805, 0.0945, 0.8391], ["O", 0.3193, 0.6686, 0.8317], ["O", 0.0046, 0.6987, 0.6868], ["Ga", 0.7946, 0.1199, 0.9084], ["O", 0.3943, 0.3787, 0.7454], ["O", 0.1894, 0.3929, 0.7941], ["O", 0.0975, 0.1341, 0.7438], ["O", 0.4839, 0.9843, 0.6379], ["O", 0.2789, 0.5588, 0.7462], ["Sc", 0.6619, 0.0384, 0.6598], ["O", 0.0658, 0.0715, 0.7978], ["O", 0.4846, 0.2192, 0.856], ["Sc", 0.1253, 0.8142, 0.7196], ["Sc", 0.2972, 0.1834, 0.7239], ["Sc", 0.0554, 0.4619, 0.7271], ["Sc", 0.6761, 0.7163, 0.8132], ["O", 0.3371, 0.0216, 0.8992], ["O", 0.8506, 0.6857, 0.6414], ["O", 0.4002, 0.9694, 0.8046], ["Ga", 0.522, 0.1672, 0.9403], ["Ga", 0.776, 0.2622, 0.7869], ["Sc", 0.3604, 0.7113, 0.7182], ["Sc", 0.1788, 0.1894, 0.6626], ["O", 0.1761, 0.333, 0.9605], ["O", 0.5656, 0.3141, 0.9096], ["O", 0.5116, 0.0123, 0.9626], ["Sc", 0.4966, 0.6659, 0.655], ["O", 0.9413, 0.7978, 0.8596], ["O", 0.1763, 0.8455, 0.6406], ["O", 0.6478, 0.3338, 0.9603], ["O", 0.8092, 0.516, 0.8632], ["O", 0.7758, 0.9242, 0.749], ["O", 0.8733, 0.3812, 0.6963], ["Ga", 0.4657, 0.9671, 0.8874], ["O", 0.0021, 0.9725, 0.9628], ["O", 0.1514, 0.3286, 0.6391], ["O", 0.471, 0.2251, 0.7894], ["Sc", 0.2205, 0.6723, 0.9401], ["O", 0.792, 0.9203, 0.8276], ["Ga", 0.8015, 0.7825, 0.7328], ["O", 0.6204, 0.6384, 0.8501], ["O", 0.8989, 0.2123, 0.8027], ["O", 0.0286, 0.0178, 0.64], ["O", 0.2414, 0.5188, 0.9134], ["O", 0.2919, 0.3024, 0.9015], ["O", 0.5447, 0.1571, 0.6793], ["O", 0.3624, 0.3124, 0.6892], ["Ga", 0.7541, 0.6509, 0.873], ["O", 0.2402, 0.9911, 0.7491], ["Sc", 0.9897, 0.9904, 0.8378], ["Ga", 0.4478, 0.8447, 0.8201], ["O", 0.8614, 0.6809, 0.8085], ["Ga", 0.3544, 0.1911, 0.8844], ["O", 0.0416, 0.211, 0.6884], ["Sc", 0.8288, 0.8259, 0.9365], ["O", 0.0264, 0.5646, 0.8111], ["O", 0.7758, 0.4165, 0.7706], ["O", 0.4985, 0.4984, 0.6395], ["Sc", 0.9344, 0.6149, 0.7763], ["O", 0.4933, 0.6621, 0.6975], ["O", 0.6496, 0.8526, 0.6411], ["O", 0.6547, 0.4686, 0.6882], ["Sc", 0.2588, 0.6329, 0.8745], ["Sc", 0.8351, 0.5198, 0.6669], ["O", 0.3415, 0.1666, 0.6396], ["O", 0.9827, 0.2559, 0.912], ["Ga", 0.4929, 0.1461, 0.8216], ["O", 0.3303, 0.128, 0.957], ["O", 0.0472, 0.5044, 0.9596], ["Sc", 0.9089, 0.0896, 0.7181], ["Ga", 0.1539, 0.5048, 0.819], ["Sc", 0.5176, 0.4992, 0.7107], ["Ga", 0.9605, 0.6421, 0.8403], ["Sc", 0.9815, 0.8545, 0.6657], ["O", 0.674, 0.6003, 0.7401], ["O", 0.482, 0.4766, 0.955], ["O", 0.1397, 0.4411, 0.8562], ["O", 0.1265, 0.707, 0.8675], ["O", 0.5661, 0.8252, 0.7955], ["O", 0.6774, 0.83, 0.9629], ["Sc", 0.3449, 0.0023, 0.6647], ["Sc", 0.5575, 0.8806, 0.9397], ["O", 0.3292, 0.6665, 0.6393], ["O", 0.9651, 0.1338, 0.8573], ["O", 0.0735, 0.64, 0.7436], ["O", 0.3778, 0.7046, 0.9623], ["O", 0.793, 0.6429, 0.9606], ["Sc", 0.1303, 0.8889, 0.8816], ["Sc", 0.1127, 0.2814, 0.8801], ["O", 0.3802, 0.7936, 0.9062], ["O", 0.8321, 0.1844, 0.6402], ["O", 0.9649, 0.8059, 0.7526], ["O", 0.8424, 0.1866, 0.9604], ["Ga", 0.0821, 0.9868, 0.7659], ["O", 0.0361, 0.8837, 0.9165], ["Sc", 0.5712, 0.4043, 0.7686], ["O", 0.6591, 0.1184, 0.7619], ["Ga", 0.3537, 0.4867, 0.7715], ["O", 0.1656, 0.5339, 0.6913], ["O", 0.1899, 0.0185, 0.6905], ["O", 0.1762, 0.8184, 0.9606], ["Ga", 0.623, 0.9297, 0.7622], ["O", 0.7171, 0.6382, 0.911], ["O", 0.2906, 0.8263, 0.6939], ["Ga", 0.6493, 0.4865, 0.9382], ["Sc", 0.5204, 0.3308, 0.6593], ["Sc", 0.6839, 0.3148, 0.872], ["O", 0.7775, 0.204, 0.8748], ["O", 0.6937, 0.3757, 0.6378], ["Ga", 0.0114, 0.3273, 0.9482], ["O", 0.4561, 0.8808, 0.7436], ["O", 0.5043, 0.2207, 0.734], ["O", 0.7423, 0.9367, 0.9137], ["O", 0.6002, 0.0768, 0.9148], ["Ga", 0.0396, 0.22, 0.7785], ["Sc", 0.0006, 0.3372, 0.6642], ["Ga", 0.3195, 0.4219, 0.933], ["O", 0.5373, 0.9535, 0.8529], ["Ga", 0.1561, 0.9674, 0.9469], ["O", 0.731, 0.0796, 0.7005], ["Sc", 0.6772, 0.2253, 0.7123], ["Sc", 0.44, 0.0545, 0.7622], ["O", 0.0016, 0.5089, 0.6412], ["Sc", 0.171, 0.6743, 0.6623], ["O", 0.6866, 0.2203, 0.8233], ["O", 0.9639, 0.2713, 0.7466], ["O", 0.5182, 0.5362, 0.7906], ["O", 0.1802, 0.0762, 0.8633], ["O", 0.8832, 0.8858, 0.7002]]}, "structure_after_r2scan": {"lattice_angstrom": [[9.567, 5.524, 0.0], [-9.567, 5.524, 0.0], [0.0, 0.0, 46.749]], "sites_fractional": [["Ga", 0.9979, 0.5038, 0.6005], ["Ga", 0.1653, 0.8382, 0.6006], ["Ga", 0.0027, 0.0056, 0.6007], ["Ga", 0.1664, 0.3379, 0.6001], ["Ga", 0.3315, 0.6702, 0.5995], ["Ga", 0.3328, 0.1675, 0.5993], ["Ga", 0.4998, 0.5008, 0.5998], ["Ga", 0.667, 0.8411, 0.6011], ["Ga", 0.4955, 0.9991, 0.5989], ["Ga", 0.6714, 0.3391, 0.5995], ["Ga", 0.8333, 0.6712, 0.6018], ["Ga", 0.834, 0.1723, 0.6004], ["N", 0.1649, 0.6702, 0.5869], ["N", 0.3308, 0.0015, 0.5858], ["N", 0.1682, 0.1716, 0.5863], ["N", 0.3335, 0.5032, 0.5865], ["N", 0.4994, 0.8346, 0.5857], ["N", 0.5008, 0.335, 0.5865], ["N", 0.6669, 0.6722, 0.5876], ["N", 0.8347, 0.0049, 0.5874], ["N", 0.6654, 0.1684, 0.5866], ["N", 0.8355, 0.5071, 0.5861], ["N", 0.9992, 0.8372, 0.5868], ["N", 0.9993, 0.3382, 0.5865], ["Ga", 0.1663, 0.6672, 0.5449], ["Ga", 0.3327, 0.9999, 0.5444], ["Ga", 0.1668, 0.1672, 0.5447], ["Ga", 0.3333, 0.5003, 0.5448], ["Ga", 0.5002, 0.8332, 0.5445], ["Ga", 0.5001, 0.3335, 0.5447], ["Ga", 0.6673, 0.6678, 0.5454], ["Ga", 0.8336, 0.0005, 0.5452], ["Ga", 0.6666, 0.1669, 0.5448], ["Ga", 0.8341, 0.5016, 0.5447], ["Ga", 0.9998, 0.8336, 0.5451], ["Ga", 0.9999, 0.3341, 0.5448], ["N", 0.0, 0.5, 0.5309], ["N", 0.1667, 0.8333, 0.5309], ["N", 0.0, 0.0, 0.5309], ["N", 0.1667, 0.3333, 0.5309], ["N", 0.3333, 0.6667, 0.5309], ["N", 0.3333, 0.1667, 0.5309], ["N", 0.5, 0.5, 0.5309], ["N", 0.6667, 0.8333, 0.5309], ["N", 0.5, 0.0, 0.5309], ["N", 0.6667, 0.3333, 0.5309], ["N", 0.8333, 0.6667, 0.5309], ["N", 0.8333, 0.1667, 0.5309], ["Ga", 0.0, 0.5, 0.4891], ["Ga", 0.1667, 0.8333, 0.4891], ["Ga", 0.0, 0.0, 0.4891], ["Ga", 0.1667, 0.3333, 0.4891], ["Ga", 0.3333, 0.6667, 0.4891], ["Ga", 0.3333, 0.1667, 0.4891], ["Ga", 0.5, 0.5, 0.4891], ["Ga", 0.6667, 0.8333, 0.4891], ["Ga", 0.5, 0.0, 0.4891], ["Ga", 0.6667, 0.3333, 0.4891], ["Ga", 0.8333, 0.6667, 0.4891], ["Ga", 0.8333, 0.1667, 0.4891], ["N", 0.1667, 0.6667, 0.4754], ["N", 0.3333, 1.0, 0.4754], ["N", 0.1667, 0.1667, 0.4754], ["N", 0.3333, 0.5, 0.4754], ["N", 0.5, 0.8333, 0.4754], ["N", 0.5, 0.3333, 0.4754], ["N", 0.6667, 0.6667, 0.4754], ["N", 0.8333, 1.0, 0.4754], ["N", 0.6667, 0.1667, 0.4754], ["N", 0.8333, 0.5, 0.4754], ["N", 0.0, 0.8333, 0.4754], ["N", 1.0, 0.3333, 0.4754], ["Ga", 0.1667, 0.6667, 0.4335], ["Ga", 0.3333, 1.0, 0.4335], ["Ga", 0.1667, 0.1667, 0.4335], ["Ga", 0.3333, 0.5, 0.4335], ["Ga", 0.5, 0.8333, 0.4335], ["Ga", 0.5, 0.3333, 0.4335], ["Ga", 0.6667, 0.6667, 0.4335], ["Ga", 0.8333, 1.0, 0.4335], ["Ga", 0.6667, 0.1667, 0.4335], ["Ga", 0.8333, 0.5, 0.4335], ["Ga", 0.0, 0.8333, 0.4335], ["Ga", 1.0, 0.3333, 0.4335], ["N", 0.0, 0.5, 0.4198], ["N", 0.1667, 0.8333, 0.4198], ["N", 0.0, 0.0, 0.4198], ["N", 0.1667, 0.3333, 0.4198], ["N", 0.3333, 0.6667, 0.4198], ["N", 0.3333, 0.1667, 0.4198], ["N", 0.5, 0.5, 0.4198], ["N", 0.6667, 0.8333, 0.4198], ["N", 0.5, 0.0, 0.4198], ["N", 0.6667, 0.3333, 0.4198], ["N", 0.8333, 0.6667, 0.4198], ["N", 0.8333, 0.1667, 0.4198], ["Ga", 0.0, 0.5, 0.3779], ["Ga", 0.1667, 0.8333, 0.3779], ["Ga", 0.0, 0.0, 0.3779], ["Ga", 0.1667, 0.3333, 0.3779], ["Ga", 0.3333, 0.6667, 0.3779], ["Ga", 0.3333, 0.1667, 0.3779], ["Ga", 0.5, 0.5, 0.3779], ["Ga", 0.6667, 0.8333, 0.3779], ["Ga", 0.5, 0.0, 0.3779], ["Ga", 0.6667, 0.3333, 0.3779], ["Ga", 0.8333, 0.6667, 0.3779], ["Ga", 0.8333, 0.1667, 0.3779], ["N", 0.1667, 0.6667, 0.3643], ["N", 0.3333, 1.0, 0.3643], ["N", 0.1667, 0.1667, 0.3643], ["N", 0.3333, 0.5, 0.3643], ["N", 0.5, 0.8333, 0.3643], ["N", 0.5, 0.3333, 0.3643], ["N", 0.6667, 0.6667, 0.3643], ["N", 0.8333, 1.0, 0.3643], ["N", 0.6667, 0.1667, 0.3643], ["N", 0.8333, 0.5, 0.3643], ["N", 0.0, 0.8333, 0.3643], ["N", 1.0, 0.3333, 0.3643], ["H", 0.3333, 1.0, 0.3424], ["H", 0.1667, 0.1667, 0.3424], ["H", 0.3333, 0.5, 0.3424], ["H", 0.5, 0.8333, 0.3424], ["H", 0.6667, 0.6667, 0.3424], ["H", 0.6667, 0.1667, 0.3424], ["H", 0.8333, 0.5, 0.3424], ["H", 0.0, 0.8333, 0.3424], ["H", 1.0, 0.3333, 0.3424], ["Ga", 0.0042, 0.4975, 0.9996], ["Ga", 0.1663, 0.8263, 0.0002], ["Ga", 0.9978, 0.9946, 0.001], ["Ga", 0.1697, 0.3295, 0.0004], ["Ga", 0.3411, 0.6696, 0.001], ["Ga", 0.3332, 0.1595, 0.9978], ["Ga", 0.4969, 0.4949, 0.9966], ["Ga", 0.6678, 0.8287, 0.0018], ["Ga", 0.5, 0.999, 0.002], ["Ga", 0.6669, 0.3307, 0.0003], ["Ga", 0.8288, 0.6594, 0.9986], ["Ga", 0.8293, 0.1618, 0.0002], ["N", 0.1699, 0.663, 0.0137], ["N", 0.3303, 0.9956, 0.014], ["N", 0.1691, 0.1626, 0.0129], ["N", 0.3356, 0.4985, 0.0126], ["N", 0.5038, 0.8343, 0.0151], ["N", 0.4959, 0.3295, 0.0124], ["N", 0.6615, 0.6573, 0.0136], ["N", 0.8339, 0.9981, 0.0144], ["N", 0.6668, 0.1665, 0.0147], ["N", 0.8367, 0.4968, 0.0128], ["N", 0.9976, 0.8248, 0.0135], ["N", 0.0022, 0.3298, 0.0134], ["Ga", 0.167, 0.6663, 0.0555], ["Ga", 0.3326, 0.9999, 0.0555], ["Ga", 0.1676, 0.1661, 0.0551], ["Ga", 0.3346, 0.4999, 0.055], ["Ga", 0.5007, 0.8338, 0.0562], ["Ga", 0.4988, 0.333, 0.0546], ["Ga", 0.6656, 0.6645, 0.0552], ["Ga", 0.8335, 0.0002, 0.0558], ["Ga", 0.6671, 0.1671, 0.0559], ["Ga", 0.8341, 0.5, 0.055], ["Ga", 0.9993, 0.8315, 0.0552], ["Ga", 0.0002, 0.333, 0.0552], ["N", 0.0, 0.5, 0.0692], ["N", 0.1667, 0.8333, 0.0692], ["N", 0.0, 0.0, 0.0692], ["N", 0.1667, 0.3333, 0.0692], ["N", 0.3333, 0.6667, 0.0692], ["N", 0.3333, 0.1667, 0.0692], ["N", 0.5, 0.5, 0.0692], ["N", 0.6667, 0.8333, 0.0692], ["N", 0.5, 0.0, 0.0692], ["N", 0.6667, 0.3333, 0.0692], ["N", 0.8333, 0.6667, 0.0692], ["N", 0.8333, 0.1667, 0.0692], ["Ga", 0.0, 0.5, 0.1111], ["Ga", 0.1667, 0.8333, 0.1111], ["Ga", 0.0, 0.0, 0.1111], ["Ga", 0.1667, 0.3333, 0.1111], ["Ga", 0.3333, 0.6667, 0.1111], ["Ga", 0.3333, 0.1667, 0.1111], ["Ga", 0.5, 0.5, 0.1111], ["Ga", 0.6667, 0.8333, 0.1111], ["Ga", 0.5, 0.0, 0.1111], ["Ga", 0.6667, 0.3333, 0.1111], ["Ga", 0.8333, 0.6667, 0.1111], ["Ga", 0.8333, 0.1667, 0.1111], ["N", 0.1667, 0.6667, 0.1248], ["N", 0.3333, 1.0, 0.1248], ["N", 0.1667, 0.1667, 0.1248], ["N", 0.3333, 0.5, 0.1248], ["N", 0.5, 0.8333, 0.1248], ["N", 0.5, 0.3333, 0.1248], ["N", 0.6667, 0.6667, 0.1248], ["N", 0.8333, 1.0, 0.1248], ["N", 0.6667, 0.1667, 0.1248], ["N", 0.8333, 0.5, 0.1248], ["N", 0.0, 0.8333, 0.1248], ["N", 1.0, 0.3333, 0.1248], ["Ga", 0.1667, 0.6667, 0.1667], ["Ga", 0.3333, 1.0, 0.1667], ["Ga", 0.1667, 0.1667, 0.1667], ["Ga", 0.3333, 0.5, 0.1667], ["Ga", 0.5, 0.8333, 0.1667], ["Ga", 0.5, 0.3333, 0.1667], ["Ga", 0.6667, 0.6667, 0.1667], ["Ga", 0.8333, 1.0, 0.1667], ["Ga", 0.6667, 0.1667, 0.1667], ["Ga", 0.8333, 0.5, 0.1667], ["Ga", 0.0, 0.8333, 0.1667], ["Ga", 1.0, 0.3333, 0.1667], ["N", 0.0, 0.5, 0.1804], ["N", 0.1667, 0.8333, 0.1804], ["N", 0.0, 0.0, 0.1804], ["N", 0.1667, 0.3333, 0.1804], ["N", 0.3333, 0.6667, 0.1804], ["N", 0.3333, 0.1667, 0.1804], ["N", 0.5, 0.5, 0.1804], ["N", 0.6667, 0.8333, 0.1804], ["N", 0.5, 0.0, 0.1804], ["N", 0.6667, 0.3333, 0.1804], ["N", 0.8333, 0.6667, 0.1804], ["N", 0.8333, 0.1667, 0.1804], ["Ga", 0.0, 0.5, 0.2222], ["Ga", 0.1667, 0.8333, 0.2222], ["Ga", 0.0, 0.0, 0.2222], ["Ga", 0.1667, 0.3333, 0.2222], ["Ga", 0.3333, 0.6667, 0.2222], ["Ga", 0.3333, 0.1667, 0.2222], ["Ga", 0.5, 0.5, 0.2222], ["Ga", 0.6667, 0.8333, 0.2222], ["Ga", 0.5, 0.0, 0.2222], ["Ga", 0.6667, 0.3333, 0.2222], ["Ga", 0.8333, 0.6667, 0.2222], ["Ga", 0.8333, 0.1667, 0.2222], ["N", 0.1667, 0.6667, 0.2359], ["N", 0.3333, 1.0, 0.2359], ["N", 0.1667, 0.1667, 0.2359], ["N", 0.3333, 0.5, 0.2359], ["N", 0.5, 0.8333, 0.2359], ["N", 0.5, 0.3333, 0.2359], ["N", 0.6667, 0.6667, 0.2359], ["N", 0.8333, 1.0, 0.2359], ["N", 0.6667, 0.1667, 0.2359], ["N", 0.8333, 0.5, 0.2359], ["N", 0.0, 0.8333, 0.2359], ["N", 1.0, 0.3333, 0.2359], ["H", 0.3333, 1.0, 0.2577], ["H", 0.1667, 0.1667, 0.2577], ["H", 0.3333, 0.5, 0.2577], ["H", 0.5, 0.8333, 0.2577], ["H", 0.6667, 0.6667, 0.2577], ["H", 0.6667, 0.1667, 0.2577], ["H", 0.8333, 0.5, 0.2577], ["H", 0.0, 0.8333, 0.2577], ["H", 1.0, 0.3333, 0.2577], ["Sc", 0.7735, 0.0969, 0.8388], ["O", 0.3031, 0.6646, 0.8307], ["O", 0.9988, 0.6965, 0.6866], ["Ga", 0.7795, 0.1146, 0.9074], ["O", 0.3847, 0.3754, 0.7451], ["O", 0.1771, 0.3905, 0.7936], ["O", 0.0905, 0.1312, 0.7426], ["O", 0.4795, 0.9849, 0.6379], ["O", 0.2666, 0.5515, 0.7454], ["Sc", 0.6568, 0.0388, 0.6598], ["O", 0.0467, 0.067, 0.7965], ["O", 0.47, 0.2149, 0.8566], ["Sc", 0.1178, 0.8099, 0.7195], ["Sc", 0.2888, 0.1794, 0.7237], ["Sc", 0.0457, 0.4564, 0.7267], ["Sc", 0.6606, 0.7139, 0.8127], ["O", 0.3158, 0.0129, 0.8983], ["O", 0.8469, 0.6832, 0.6412], ["O", 0.3866, 0.9653, 0.8045], ["Ga", 0.5202, 0.1677, 0.941], ["Ga", 0.7625, 0.2577, 0.7869], ["Sc", 0.3502, 0.7046, 0.7175], ["Sc", 0.1726, 0.1869, 0.6627], ["O", 0.1688, 0.3279, 0.9599], ["O", 0.5784, 0.3231, 0.9108], ["O", 0.5102, 0.0108, 0.9631], ["Sc", 0.4937, 0.6653, 0.6548], ["O", 0.9212, 0.7907, 0.8591], ["O", 0.1709, 0.8438, 0.6405], ["O", 0.6435, 0.3311, 0.9614], ["O", 0.789, 0.5107, 0.8618], ["O", 0.7641, 0.9182, 0.7488], ["O", 0.8675, 0.3782, 0.696], ["Ga", 0.4462, 0.9602, 0.8877], ["O", 0.9985, 0.9706, 0.9625], ["O", 0.1478, 0.3272, 0.6391], ["O", 0.4571, 0.2201, 0.7897], ["Sc", 0.2124, 0.6662, 0.9395], ["O", 0.7766, 0.9201, 0.8277], ["Ga", 0.7921, 0.7787, 0.7325], ["O", 0.6033, 0.6371, 0.8497], ["O", 0.8905, 0.216, 0.803], ["O", 0.0242, 0.0154, 0.6399], ["O", 0.2311, 0.5065, 0.9117], ["O", 0.2732, 0.287, 0.8998], ["O", 0.537, 0.155, 0.6797], ["O", 0.3568, 0.3098, 0.6891], ["Ga", 0.7363, 0.6468, 0.8725], ["O", 0.2306, 0.987, 0.749], ["Sc", 0.9741, 0.985, 0.8369], ["Ga", 0.4346, 0.8414, 0.82], ["O", 0.8449, 0.6774, 0.8074], ["Ga", 0.321, 0.17, 0.8806], ["O", 0.0337, 0.2083, 0.6881], ["Sc", 0.8213, 0.8231, 0.9361], ["O", 0.0111, 0.5627, 0.8097], ["O", 0.7622, 0.41, 0.77], ["O", 0.4962, 0.4983, 0.6396], ["Sc", 0.9183, 0.6109, 0.7748], ["O", 0.4858, 0.6573, 0.6973], ["O", 0.6455, 0.8532, 0.6411], ["O", 0.6491, 0.4625, 0.6887], ["Sc", 0.2447, 0.6293, 0.8731], ["Sc", 0.83, 0.5165, 0.6671], ["O", 0.3363, 0.1649, 0.6395], ["O", 0.9647, 0.2545, 0.9121], ["Ga", 0.4792, 0.1411, 0.8219], ["O", 0.3271, 0.124, 0.9568], ["O", 0.042, 0.4994, 0.9597], ["Sc", 0.9002, 0.0845, 0.7176], ["Ga", 0.1375, 0.5019, 0.8178], ["Sc", 0.5108, 0.495, 0.7106], ["Ga", 0.9397, 0.6348, 0.8388], ["Sc", 0.9764, 0.852, 0.6655], ["O", 0.6685, 0.5959, 0.7402], ["O", 0.4741, 0.4697, 0.9542], ["O", 0.1212, 0.4397, 0.8551], ["O", 0.1053, 0.6949, 0.8663], ["O", 0.5519, 0.8206, 0.7952], ["O", 0.6711, 0.8272, 0.9629], ["Sc", 0.3386, 0.9998, 0.6647], ["Sc", 0.5497, 0.8767, 0.94], ["O", 0.3265, 0.6671, 0.6394], ["O", 0.9597, 0.1337, 0.8575], ["O", 0.0602, 0.6328, 0.743], ["O", 0.3709, 0.701, 0.9618], ["O", 0.7892, 0.6402, 0.9601], ["Sc", 0.1086, 0.8716, 0.8806], ["Sc", 0.0983, 0.2887, 0.8807], ["O", 0.3591, 0.7855, 0.9059], ["O", 0.8273, 0.183, 0.6401], ["O", 0.9566, 0.8038, 0.752], ["O", 0.8356, 0.181, 0.9614], ["Ga", 0.0725, 0.9853, 0.765], ["O", 0.0247, 0.8791, 0.9162], ["Sc", 0.5589, 0.3978, 0.7685], ["O", 0.648, 0.1126, 0.762], ["Ga", 0.3417, 0.4817, 0.7711], ["O", 0.159, 0.5328, 0.6913], ["O", 0.1827, 0.0156, 0.6901], ["O", 0.171, 0.8145, 0.9599], ["Ga", 0.6115, 0.9245, 0.7618], ["O", 0.7082, 0.6386, 0.9108], ["O", 0.2833, 0.8233, 0.6937], ["Ga", 0.6462, 0.484, 0.9377], ["Sc", 0.5147, 0.328, 0.6594], ["Sc", 0.6696, 0.3119, 0.8729], ["O", 0.7646, 0.2006, 0.8746], ["O", 0.6883, 0.3717, 0.638], ["Ga", 0.0017, 0.3206, 0.9485], ["O", 0.4445, 0.8747, 0.7433], ["O", 0.4952, 0.2178, 0.7346], ["O", 0.7304, 0.9335, 0.9135], ["O", 0.5837, 0.0702, 0.9143], ["Ga", 0.0265, 0.2173, 0.7783], ["Sc", 0.9955, 0.3355, 0.6638], ["Ga", 0.3106, 0.4111, 0.9319], ["O", 0.5167, 0.9467, 0.8533], ["Ga", 0.1508, 0.9637, 0.9459], ["O", 0.7235, 0.0787, 0.7007], ["Sc", 0.6695, 0.2243, 0.7123], ["Sc", 0.4299, 0.0499, 0.7624], ["O", 0.9971, 0.5071, 0.641], ["Sc", 0.166, 0.6728, 0.662], ["O", 0.6716, 0.2131, 0.8229], ["O", 0.9516, 0.2642, 0.7463], ["O", 0.5064, 0.5327, 0.79], ["O", 0.164, 0.0514, 0.8588], ["O", 0.8757, 0.8826, 0.7001]]}, "definitions": "The barrier for holes is the channel's valence edge less the insulator's, and that for electrons is the insulator's conduction edge less the channel's. By our own rule, the glass's valence edge passes over one filled level for every 20 anions, which in oxides usually puts it 0.2 to 0.7 eV under the highest, and with nitrogen can put it further. Its conduction edge passes over up to as many empty levels that are spread over fewer than ten atoms.", "run_times": ["r²SCAN and HSE06 on the channel's crystal (4 atoms): 11 s on 16 vCPUs (Intel Xeon).", "melt, quench and vibrations of the glass with PET-MAD, 6 runs (115 atoms): 1,354 to 2,599 s each on 4 vCPUs (AMD EPYC, Intel Xeon).", "r²SCAN relaxation of the glass in the DFT code, 6 runs (115 atoms): 100 to 635 s each on 16 vCPUs (AMD EPYC, Intel Xeon).", "levels of the glass in the DFT code, once with HSE06 and twice with dielectric-dependent PBE0, 6 runs (115 atoms): 388 to 642 s each on 16 vCPUs (AMD EPYC).", "melt and quench of the insulator on the channel with PET-MAD, 10 runs (297 atoms): 1,052 to 3,020 s each on 16 vCPUs (AMD EPYC, Intel Xeon).", "r²SCAN relaxation of the stack in the DFT code, 10 runs (387 atoms): 368 to 749 s each on 16 vCPUs (AMD EPYC, Intel Xeon)."]}